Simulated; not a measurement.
{"material": "TaB on GaN(0001)", "family": "contacts to nitride semiconductors", "design": {"semiconductor": "GaN", "face": "(0001)", "contact": "TaB"}, "name": "TaB on GaN(0001)", "semiconductor": "GaN", "semiconductor_face": "(0001)", "contact": "TaB", "contact_structure": "relaxed from COD 2310099", "contact_space_group": "Cmcm", "spin": "none, so any magnetic order is left out", "terminating_element": null, "segregated_element": null, "method": "Periodic cells of alternating semiconductor and contact, each with two interfaces and its own orientation of the contact, which takes the strain. The learned potential PET-MAD chose each cell's endings and arrangement. Our DFT code then relaxed all but the semiconductor's middle in r²SCAN (PAW, 480 eV). A barrier joins r²SCAN's Fermi level to the bulk's HSE06 band edges through the electrostatic potential in that middle, with spin–orbit coupling in the valence edge. It is the named face's, and the interface energy is the mean of that face's and the opposite one's. The interface energy is against the bulk semiconductor and the strained contact, whose strain energy is the learned potential's, at the chemical potentials given, which are in the middle of any range that is left free, and against the pure element for any added atoms. That with no reservoir has each cell at the potentials that favour it least, of those that the two crystals allow. A relaxation has settled once its forces are under 0.12 eV/Å and the next step promises under 0.03 eV, or once they are under 0.35 eV/Å and two steps have gained under 0.03 eV.", "check_against_measurements": {"summary": "This method failed its comparison with measurements on such contacts. Against published electron barriers of 13 contacts on GaN and AlN, it was 1.16 eV off (root mean square), though studies of n-type and p-type layers differ by more than that among themselves. Within one study, the difference between two contacts was 1.00 eV off, which is worse than the 0.42 eV of predicting none. AlGaN₂, BN, most compounds and interface energies are unchecked. That comparison came before the search was made to favour stoichiometric faces, and a rerun of most of its cases was still worse than predicting none. The calculated gaps of GaN and AlN are 3.15 and 5.61 eV, against a measured 3.43 (Liu et al., MRS Proceedings) and 6.02 (Physical Review B 82, 075208, 2010). So these values are this method's, and aren't known to be a real contact's.", "properties": {}}, "notes": ["with one cell, the barrier is that of the arrangement found, and another search could give a different one", "on this polar face the barrier is rough, as the potential's slope in the semiconductor's middle is followed in a straight line to the face", "every interface is clean and at 0 K; the search lets the outer 3 to 4 Å of each crystal mix, which for a reactive metal can take up most or all of the contact, as that may be only 11 Å thick", "the search is short and can miss the lowest arrangement, and the barriers have no image lowering or band bending", "the k-mesh is shifted to leave out the zone's centre, so states at a band's very edge aren't sampled; a negative barrier means that the Fermi level lies in the band, and its size is rough", "VASP supplied the band edges' small steps from the k-mesh to the true extrema, and the spin–orbit shift", "in choosing the cells, any more or less N than a stoichiometric face has was priced at whichever end of the semiconductor's range of chemical potentials favours it least", "the search could add or remove outer atoms, so the element that meets the contact needn't be the one that usually ends this face"], "caution": "Some of these results are doubtful; see the notes after them.", "electron_barrier_eV": 1.2, "hole_barrier_eV": 1.95, "hse06_band_gap_eV": 3.15, "interface_energy_J_per_m2": 1.44, "interface_energy_with_no_reservoir_J_per_m2": 2.74, "values_are": "means over the cells", "cells_without_a_result": 0, "barrier_standard_error_eV": 0.27, "barrier_standard_error_is": "from the 0.27 eV by which such a contact's cells usually scatter", "chemical_potentials_against_the_elements_eV": {"Ga": -0.65, "N": -0.65, "Ta": -0.88, "B": -0.88}, "cells": [{"contact_face": "(021)", "contact_strains_percent": [2.9, -2.7], "area_angstrom2": 70.4, "formula": "B41Ga64N72Ta48", "electron_barrier_eV": 1.2, "hole_barrier_eV": 1.95, "interface_energy_J_per_m2": 1.44, "rough_electron_barrier_at_the_opposite_face_eV": -0.07, "k_mesh": [4, 2, 1], "largest_force_eV_per_angstrom": 0.051, "relaxation_settled": true, "thickest_mixed_layer_angstrom": 0.0, "contact_atoms": 89, "contact_atoms_over_3.6_angstrom_from_the_semiconductors": 58, "structure_from_the_learned_potential": {"lattice_angstrom": [[6.377, 0.0, 0.0], [0.0, 11.045, 0.0], [3.179, -3.049, 36.704]], "species": ["Ta", "Ta", "Ta", "Ta", "Ta", "Ta", "Ta", "Ta", "B", "B", "B", "B", "B", "B", "B", "B", "Ta", "Ta", "Ta", "Ta", "Ta", "Ta", "Ta", "Ta", "N", "N", "N", "N", "N", "N", "N", "N", "Ga", "Ga", "Ga", "Ga", "Ga", "Ga", "Ga", "Ga", "N", "N", "N", "N", "N", "N", "N", "N", "Ga", "Ga", "Ga", "Ga", "Ga", "Ga", "Ga", "Ga", "N", "N", "N", "N", "N", "N", "N", "N", "Ga", "Ga", "Ga", "Ga", "Ga", "Ga", "Ga", "Ga", "N", "N", "N", "N", "N", "N", "N", "N", "Ga", "Ga", "Ga", "Ga", "Ga", "Ga", "Ga", "Ga", "N", "N", "N", "N", "N", "N", "N", "N", "Ga", "Ga", "Ga", "Ga", "Ga", "Ga", "Ga", "Ga", "N", "N", "N", "N", "N", "N", "N", "N", "Ga", "Ga", "Ga", "Ga", "Ga", "Ga", "Ga", "Ga", "N", "N", "N", "N", "N", "N", "N", "N", "Ga", "Ga", "Ga", "Ga", "Ga", "Ga", "Ga", "Ga", "N", "N", "N", "N", "N", "N", "N", "N", "Ga", "Ga", "Ga", "Ga", "Ga", "Ga", "Ga", "Ga", "N", "N", "N", "N", "N", "N", "B", "N", "N", "Ta", "Ta", "Ta", "Ta", "Ta", "Ta", "Ta", "Ta", "B", "B", "B", "B", "B", "B", "B", "B", "Ta", "Ta", "Ta", "Ta", "Ta", "Ta", "Ta", "Ta", "B", "B", "B", "B", "B", "B", "B", "B", "Ta", "Ta", "Ta", "Ta", "Ta", "Ta", "Ta", "Ta", "B", "B", "B", "B", "B", "B", "B", "B", "Ta", "Ta", "Ta", "Ta", "Ta", "Ta", "Ta", "Ta", "B", "B", "B", "B", "B", "B", "B", "B"], "cartesian_positions_angstrom": [[1.604, 3.944, -15.378], [4.793, 3.944, -15.378], [3.198, 9.455, -15.361], [0.009, 9.455, -15.361], [1.604, 0.895, -15.169], [4.793, 0.895, -15.169], [3.198, 6.411, -15.085], [0.009, 6.411, -15.085], [0.011, 2.462, -14.338], [3.199, 2.462, -14.338], [4.792, 8.002, -14.263], [1.604, 8.002, -14.263], [0.012, 4.252, -13.682], [3.2, 4.252, -13.682], [4.793, 9.842, -13.687], [1.605, 9.842, -13.687], [0.011, 0.32, -12.807], [3.2, 0.32, -12.807], [1.609, 5.74, -12.694], [4.797, 5.74, -12.694], [1.606, 2.802, -12.61], [4.794, 2.802, -12.61], [0.013, 8.459, -12.585], [3.201, 8.459, -12.585], [6.379, 5.566, -10.835], [3.191, 5.566, -10.835], [4.789, 8.252, -10.851], [1.6, 8.252, -10.851], [0.008, 10.994, -10.732], [3.197, 10.994, -10.732], [1.6, 2.758, -10.571], [4.788, 2.758, -10.571], [1.602, 10.098, -10.078], [4.791, 10.098, -10.078], [1.598, 4.594, -10.038], [4.786, 4.594, -10.038], [0.006, 1.799, -10.018], [3.195, 1.799, -10.018], [0.006, 7.308, -10.007], [3.195, 7.308, -10.007], [4.787, 10.113, -8.142], [1.598, 10.113, -8.142], [4.785, 4.628, -8.12], [1.597, 4.628, -8.12], [6.381, 7.375, -8.11], [3.192, 7.375, -8.11], [0.003, 1.827, -8.095], [3.191, 1.827, -8.095], [4.785, 2.761, -7.455], [1.597, 2.761, -7.455], [3.192, 11.033, -7.455], [0.004, 11.033, -7.455], [1.598, 8.299, -7.443], [4.786, 8.299, -7.443], [6.38, 5.529, -7.436], [3.191, 5.529, -7.436], [0.002, -0.006, -5.52], [3.19, 11.039, -5.52], [1.596, 2.766, -5.52], [6.378, 5.525, -5.514], [4.784, 2.766, -5.52], [3.19, 5.525, -5.514], [1.596, 8.284, -5.518], [4.784, 8.283, -5.518], [4.785, 10.127, -4.855], [1.596, 10.127, -4.855], [6.379, 1.841, -4.862], [4.784, 4.601, -4.854], [3.19, 1.841, -4.862], [1.596, 4.601, -4.854], [6.379, 7.366, -4.853], [3.19, 7.366, -4.853], [4.783, 10.125, -2.917], [1.594, 10.125, -2.917], [6.377, 1.841, -2.917], [4.783, 4.602, -2.917], [3.188, 1.841, -2.917], [1.594, 4.602, -2.917], [6.377, 7.363, -2.917], [3.188, 7.363, -2.917], [0.0, 0.0, -2.277], [3.188, 11.045, -2.277], [1.594, 2.761, -2.277], [6.377, 5.522, -2.277], [4.783, 2.761, -2.277], [3.188, 5.522, -2.277], [1.594, 8.284, -2.277], [4.783, 8.284, -2.277], [0.0, 0.0, -0.32], [3.188, 11.045, -0.32], [1.594, 2.761, -0.32], [6.377, 5.522, -0.32], [4.783, 2.761, -0.32], [3.188, 5.522, -0.32], [1.594, 8.284, -0.32], [4.783, 8.284, -0.32], [4.783, 10.125, 0.32], [1.594, 10.125, 0.32], [6.377, 1.841, 0.32], [4.783, 4.602, 0.32], [3.188, 1.841, 0.32], [1.594, 4.602, 0.32], [6.377, 7.363, 0.32], [3.188, 7.363, 0.32], [4.783, 10.125, 2.277], [1.594, 10.125, 2.277], [6.377, 1.841, 2.277], [4.783, 4.602, 2.277], [3.188, 1.841, 2.277], [1.594, 4.602, 2.277], [6.377, 7.363, 2.277], [3.188, 7.363, 2.277], [0.0, 0.0, 2.917], [3.188, 11.045, 2.917], [1.594, 2.761, 2.917], [6.377, 5.522, 2.917], [4.783, 2.761, 2.917], [3.188, 5.522, 2.917], [1.594, 8.284, 2.917], [4.783, 8.284, 2.917], [-0.001, -0.037, 4.881], [3.187, 11.023, 4.89], [1.596, 2.768, 4.852], [6.376, 5.548, 4.879], [4.778, 2.768, 4.852], [3.187, 5.545, 4.878], [1.596, 8.279, 4.924], [4.778, 8.279, 4.924], [4.778, 10.119, 5.548], [1.597, 10.119, 5.548], [6.376, 1.823, 5.417], [4.782, 4.616, 5.466], [3.187, 1.832, 5.448], [1.594, 4.616, 5.466], [6.376, 7.372, 5.55], [3.187, 7.364, 5.556], [6.374, 1.813, 7.325], [3.186, 1.842, 7.388], [4.779, 4.619, 7.405], [1.592, 4.619, 7.406], [4.77, 10.118, 7.56], [1.601, 10.118, 7.56], [6.374, 7.375, 7.6], [3.186, 7.358, 7.618], [4.779, 8.29, 8.178], [1.592, 8.29, 8.18], [4.792, 2.752, 7.924], [1.579, 2.752, 7.925], [6.374, 5.472, 8.094], [6.374, 0.055, 8.107], [3.186, 5.453, 8.118], [3.186, 0.07, 8.149], [5.045, 2.714, 9.787], [1.326, 2.714, 9.788], [0.001, 5.32, 9.998], [6.375, 0.198, 10.016], [3.188, 5.212, 10.022], [3.187, 0.315, 10.054], [6.374, 2.73, 10.384], [1.594, 8.227, 10.514], [4.783, 8.227, 10.515], [1.605, 4.286, 11.127], [4.769, 4.286, 11.128], [1.598, 1.188, 11.218], [4.774, 1.19, 11.219], [3.187, 9.68, 11.203], [6.375, 9.669, 11.208], [3.19, 6.806, 11.339], [0.0, 6.798, 11.345], [6.375, 2.785, 12.197], [3.185, 2.772, 12.245], [1.601, 8.268, 12.322], [4.776, 8.267, 12.323], [4.778, 10.136, 12.843], [1.598, 10.136, 12.843], [6.376, 4.614, 12.874], [3.188, 4.59, 12.89], [6.376, 0.655, 13.644], [1.596, 6.188, 13.655], [4.779, 6.189, 13.655], [3.188, 0.658, 13.654], [4.788, 3.12, 13.875], [1.585, 3.12, 13.876], [3.188, 8.654, 13.924], [6.377, 8.654, 13.926], [4.781, 10.242, 14.727], [1.592, 10.242, 14.727], [6.375, 4.712, 14.724], [3.187, 4.705, 14.728], [4.782, 1.004, 15.393], [1.593, 1.004, 15.392], [6.376, 6.518, 15.407], [3.188, 6.518, 15.409], [4.781, 8.088, 16.245], [1.593, 8.088, 16.245], [6.376, 2.574, 16.234], [3.187, 2.574, 16.236], [4.782, 5.042, 16.452], [1.593, 5.042, 16.452], [6.376, 10.578, 16.441], [3.188, 10.578, 16.442], [4.782, 1.105, 17.28], [1.593, 1.105, 17.279], [6.376, 6.614, 17.283], [3.187, 6.614, 17.284], [4.782, 2.924, 17.96], [1.594, 2.924, 17.96], [6.376, 8.438, 17.953], [3.188, 8.438, 17.953], [4.782, 10.019, 18.773], [1.594, 10.019, 18.773], [6.376, 4.488, 18.805], [3.188, 4.488, 18.805], [4.782, 6.964, 18.999], [1.594, 6.964, 18.999], [6.376, 1.453, 19.001], [3.188, 1.454, 19.001], [4.782, 3.018, 19.864], [1.593, 3.018, 19.864], [6.376, 8.544, 19.816], [3.188, 8.544, 19.816], [4.782, 4.819, 20.54], [1.594, 4.819, 20.54], [6.377, 10.367, 20.485], [3.189, 10.367, 20.485]]}, "structure_relaxed_in_r2scan": {"lattice_angstrom": [[6.377, 0.0, 0.0], [0.0, 11.045, 0.0], [3.181, -3.028, 36.772]], "species": ["Ta", "Ta", "Ta", "Ta", "Ta", "Ta", "Ta", "Ta", "B", "B", "B", "B", "B", "B", "B", "B", "Ta", "Ta", "Ta", "Ta", "Ta", "Ta", "Ta", "Ta", "N", "N", "N", "N", "N", "N", "N", "N", "Ga", "Ga", "Ga", "Ga", "Ga", "Ga", "Ga", "Ga", "N", "N", "N", "N", "N", "N", "N", "N", "Ga", "Ga", "Ga", "Ga", "Ga", "Ga", "Ga", "Ga", "N", "N", "N", "N", "N", "N", "N", "N", "Ga", "Ga", "Ga", "Ga", "Ga", "Ga", "Ga", "Ga", "N", "N", "N", "N", "N", "N", "N", "N", "Ga", "Ga", "Ga", "Ga", "Ga", "Ga", "Ga", "Ga", "N", "N", "N", "N", "N", "N", "N", "N", "Ga", "Ga", "Ga", "Ga", "Ga", "Ga", "Ga", "Ga", "N", "N", "N", "N", "N", "N", "N", "N", "Ga", "Ga", "Ga", "Ga", "Ga", "Ga", "Ga", "Ga", "N", "N", "N", "N", "N", "N", "N", "N", "Ga", "Ga", "Ga", "Ga", "Ga", "Ga", "Ga", "Ga", "N", "N", "N", "N", "N", "N", "N", "N", "Ga", "Ga", "Ga", "Ga", "Ga", "Ga", "Ga", "Ga", "N", "N", "N", "N", "N", "N", "B", "N", "N", "Ta", "Ta", "Ta", "Ta", "Ta", "Ta", "Ta", "Ta", "B", "B", "B", "B", "B", "B", "B", "B", "Ta", "Ta", "Ta", "Ta", "Ta", "Ta", "Ta", "Ta", "B", "B", "B", "B", "B", "B", "B", "B", "Ta", "Ta", "Ta", "Ta", "Ta", "Ta", "Ta", "Ta", "B", "B", "B", "B", "B", "B", "B", "B", "Ta", "Ta", "Ta", "Ta", "Ta", "Ta", "Ta", "Ta", "B", "B", "B", "B", "B", "B", "B", "B"], "cartesian_positions_angstrom": [[1.601, 3.89, -15.405], [4.791, 3.89, -15.405], [3.196, 9.384, -15.365], [0.007, 9.383, -15.364], [1.601, 0.833, -15.179], [4.79, 0.833, -15.179], [3.195, 6.348, -15.119], [0.007, 6.349, -15.118], [0.007, 2.409, -14.376], [3.196, 2.409, -14.378], [4.788, 7.931, -14.283], [1.603, 7.931, -14.283], [0.009, 4.199, -13.707], [3.197, 4.202, -13.708], [4.793, 9.764, -13.695], [1.598, 9.764, -13.694], [0.006, 0.287, -12.798], [3.195, 0.299, -12.823], [1.611, 5.711, -12.763], [4.794, 5.711, -12.763], [1.603, 2.71, -12.646], [4.787, 2.71, -12.646], [0.008, 8.367, -12.601], [3.196, 8.379, -12.594], [6.374, 5.576, -10.811], [3.186, 5.574, -10.81], [4.782, 8.267, -10.778], [1.595, 8.267, -10.778], [0.002, 10.971, -10.713], [3.19, 10.969, -10.714], [1.595, 2.778, -10.576], [4.784, 2.778, -10.576], [1.599, 10.095, -10.062], [4.782, 10.095, -10.062], [1.592, 4.614, -10.058], [4.78, 4.613, -10.058], [0.001, 1.804, -10.084], [3.19, 1.798, -10.09], [-0.001, 7.321, -9.994], [3.188, 7.32, -9.994], [4.783, 10.116, -8.103], [1.595, 10.116, -8.103], [4.782, 4.623, -8.11], [1.593, 4.623, -8.11], [6.377, 7.369, -8.079], [3.188, 7.369, -8.079], [0.0, 1.826, -8.107], [3.189, 1.826, -8.108], [4.782, 2.751, -7.487], [1.595, 2.751, -7.487], [3.189, 11.043, -7.462], [0.0, 11.043, -7.461], [1.594, 8.297, -7.439], [4.782, 8.297, -7.439], [6.376, 5.52, -7.443], [3.188, 5.52, -7.442], [0.0, -0.001, -5.51], [3.189, 11.044, -5.51], [1.594, 2.765, -5.525], [6.376, 5.524, -5.504], [4.783, 2.765, -5.525], [3.188, 5.524, -5.504], [1.594, 8.284, -5.501], [4.782, 8.284, -5.501], [4.783, 10.13, -4.862], [1.594, 10.13, -4.862], [6.377, 1.845, -4.874], [4.782, 4.597, -4.864], [3.188, 1.845, -4.874], [1.594, 4.597, -4.864], [6.377, 7.364, -4.859], [3.188, 7.364, -4.859], [4.783, 10.125, -2.917], [1.594, 10.125, -2.917], [6.377, 1.841, -2.917], [4.783, 4.602, -2.917], [3.188, 1.841, -2.917], [1.594, 4.602, -2.917], [6.377, 7.363, -2.917], [3.188, 7.363, -2.917], [0.0, 0.0, -2.277], [3.188, 11.045, -2.277], [1.594, 2.761, -2.277], [6.377, 5.522, -2.277], [4.783, 2.761, -2.277], [3.188, 5.522, -2.277], [1.594, 8.284, -2.277], [4.783, 8.284, -2.277], [0.0, 0.0, -0.32], [3.188, 11.045, -0.32], [1.594, 2.761, -0.32], [6.377, 5.522, -0.32], [4.783, 2.761, -0.32], [3.188, 5.522, -0.32], [1.594, 8.284, -0.32], [4.783, 8.284, -0.32], [4.783, 10.125, 0.32], [1.594, 10.125, 0.32], [6.377, 1.841, 0.32], [4.783, 4.602, 0.32], [3.188, 1.841, 0.32], [1.594, 4.602, 0.32], [6.377, 7.363, 0.32], [3.188, 7.363, 0.32], [4.783, 10.125, 2.277], [1.594, 10.125, 2.277], [6.377, 1.841, 2.277], [4.783, 4.602, 2.277], [3.188, 1.841, 2.277], [1.594, 4.602, 2.277], [6.377, 7.363, 2.277], [3.188, 7.363, 2.277], [0.0, 0.0, 2.917], [3.188, 11.045, 2.917], [1.594, 2.761, 2.917], [6.377, 5.522, 2.917], [4.783, 2.761, 2.917], [3.188, 5.522, 2.917], [1.594, 8.284, 2.917], [4.783, 8.284, 2.917], [-0.0, -0.033, 4.862], [3.188, 11.029, 4.872], [1.597, 2.772, 4.84], [6.377, 5.548, 4.86], [4.78, 2.772, 4.84], [3.188, 5.546, 4.859], [1.597, 8.28, 4.893], [4.78, 8.28, 4.893], [4.779, 10.114, 5.555], [1.598, 10.114, 5.555], [6.377, 1.823, 5.429], [4.782, 4.623, 5.48], [3.188, 1.835, 5.462], [1.594, 4.623, 5.48], [6.377, 7.377, 5.564], [3.188, 7.37, 5.572], [6.377, 1.818, 7.327], [3.188, 1.854, 7.391], [4.783, 4.617, 7.406], [1.593, 4.617, 7.406], [4.774, 10.119, 7.528], [1.603, 10.119, 7.528], [6.377, 7.368, 7.545], [3.188, 7.352, 7.558], [4.781, 8.278, 8.231], [1.596, 8.278, 8.231], [4.8, 2.757, 7.946], [1.577, 2.757, 7.947], [6.377, 5.49, 8.107], [6.377, 0.043, 8.1], [3.188, 5.471, 8.126], [3.188, 0.058, 8.132], [5.042, 2.733, 9.806], [1.335, 2.733, 9.806], [-0.0, 5.371, 10.02], [6.377, 0.192, 10.017], [3.188, 5.248, 10.041], [3.188, 0.315, 10.051], [6.377, 2.744, 10.391], [1.596, 8.267, 10.254], [4.78, 8.267, 10.254], [1.597, 4.314, 11.149], [4.779, 4.314, 11.149], [1.595, 1.162, 11.221], [4.782, 1.162, 11.221], [3.188, 9.654, 11.197], [6.377, 9.652, 11.204], [3.188, 6.857, 11.361], [-0.0, 6.856, 11.353], [6.377, 2.762, 12.199], [3.188, 2.78, 12.266], [1.604, 8.292, 12.497], [4.773, 8.292, 12.497], [4.775, 10.088, 12.887], [1.601, 10.088, 12.887], [6.377, 4.638, 12.935], [3.188, 4.572, 12.921], [6.377, 0.626, 13.683], [1.595, 6.189, 13.715], [4.781, 6.189, 13.715], [3.188, 0.636, 13.68], [4.791, 3.116, 13.901], [1.585, 3.116, 13.901], [3.188, 8.635, 14.028], [6.376, 8.641, 14.018], [4.78, 10.257, 14.796], [1.596, 10.257, 14.796], [6.377, 4.695, 14.76], [3.188, 4.686, 14.772], [4.781, 0.99, 15.425], [1.595, 0.99, 15.425], [6.377, 6.518, 15.461], [3.188, 6.51, 15.461], [4.782, 8.074, 16.32], [1.595, 8.074, 16.32], [6.377, 2.551, 16.267], [3.188, 2.556, 16.268], [4.783, 5.032, 16.49], [1.593, 5.032, 16.49], [6.377, 10.565, 16.492], [3.188, 10.562, 16.496], [4.781, 1.092, 17.322], [1.595, 1.092, 17.322], [6.376, 6.582, 17.341], [3.188, 6.577, 17.339], [4.782, 2.904, 17.997], [1.594, 2.904, 17.997], [6.377, 8.417, 18.019], [3.188, 8.418, 18.021], [4.782, 9.994, 18.829], [1.594, 9.994, 18.829], [6.377, 4.457, 18.857], [3.188, 4.457, 18.857], [4.782, 6.935, 19.058], [1.594, 6.935, 19.058], [6.377, 1.429, 19.038], [3.188, 1.433, 19.039], [4.783, 2.986, 19.906], [1.594, 2.986, 19.906], [6.376, 8.516, 19.871], [3.188, 8.514, 19.873], [4.783, 4.785, 20.581], [1.594, 4.785, 20.581], [6.376, 10.319, 20.541], [3.188, 10.324, 20.54]]}}], "notes_on_the_results": {"notes": ["in cell 1 the two interfaces together hold much more N than the semiconductor's formula gives, as the search could add and remove atoms; a real contact with less N to draw on could have another barrier", "the search could add or remove atoms at the chemical potentials given, as if from a reservoir, and the interface energy includes what that gained; had the two crystals been their only source, with pure elements left over, the same cells would give 2.74 J/m², or less if those elements reacted in turn"]}, "run_times": ["structure search with the learned potential PET-MAD, 3 runs (188 to 225 atoms): 860 to 1,325 s each on 16 vCPUs (AMD EPYC).", "r²SCAN relaxation in our DFT code (225 atoms): 763 s on 16 vCPUs (AMD EPYC).", "r²SCAN single point in our DFT code (225 atoms): 763 s on 16 vCPUs (AMD EPYC)."]}